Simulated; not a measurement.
{"formula": "YFePt6", "space_group": "P4/mmm", "property": "magnetic ground state among collinear orders", "method": {"name": "r²SCAN", "program": "dft", "known_error": "On metals of V to Ni other than oxides and halides in our tests, it told rightly whether a magnet has a net moment or is an antiferromagnet in 82 of 96, made strong magnets' net moments 14% too large on average, and gave moments to 13 of 22 that have no magnetic order. Its competing phases and elements may have used any of our builds. Put on one zero, their energies agreed within 0.13 meV per atom in nine of ten, but about one magnetic run in fifty ended in another state."}, "notes": ["The moments are spins alone, and a site's is that within a sphere whose radius is about 0.4 of its atom's shortest bond.", "A label such as Pt1 counts that element's sites, in the structure's order.", "The values with spin–orbit coupling rest on a further run, with no atom moved and the spins started along c. All the others leave it out.", "Moments that are too large can reverse the polarisation's sign, as they do in iron.", "r²SCAN puts the magnetic metals Cr, Fe and Co too low in energy beside many of their compounds, so one that has been made can seem unstable, most of all where that element is among its competing phases.", "In our tests r²SCAN made most magnetic metals' net moments too large, a few by over half. A weak moment can be several times too large, and even a large one may not be real."], "caution": "Some of these results are doubtful; see the notes after them.", "values": {"magnetic_order": "ferromagnetic", "kind_of_order_is_decided_in_this_method": true, "net_moment_μB_per_formula_unit": 5.11, "magnetisation_T": 0.47, "site_moments_μB": {"Fe": 3.65, "Pt1": 0.13, "Pt2": 0.36, "Pt3": 0.29}, "spin_polarisation_at_fermi_level_percent": -4, "with_spin_orbit": {"sizes_of_spin_moments_μB": {"Fe": 3.62, "Pt": {"from": 0.12, "to": 0.34}}, "net_spin_moment_μB_per_formula_unit": 4.99}, "without_it_on_the_same_k_points": {"sizes_of_spin_moments_μB": {"Fe": 3.63, "Pt": {"from": 0.13, "to": 0.37}}, "net_spin_moment_μB_per_formula_unit": 5.11}, "list_of_orders": [{"order": "parallel spins", "energy_meV_per_magnetic_atom": 0}, {"order": "spins opposed in none of the Fe–Fe pairs at 4.01 Å and half at 7.96 Å", "energy_meV_per_magnetic_atom": 18.9}, {"order": "spins opposed in all of the Fe–Fe pairs at 4.01 Å and none at 7.96 Å", "energy_meV_per_magnetic_atom": 36}, {"order": "spins opposed in none of the Fe–Fe pairs at 4.01 Å and all at 7.96 Å", "energy_meV_per_magnetic_atom": 43}]}, "structure": {"cell": {"a": 4.007, "c": 7.956}, "sites": [["Y", "1a", 0, 0, 0], ["Fe", "1b", 0, 0, 0.5], ["Pt", "1c", 0.5, 0.5, 0], ["Pt", "1d", 0.5, 0.5, 0.5], ["Pt", "4i", 0, 0.5, 0.2678]], "relaxed_in": "r²SCAN", "starting_structure": "a calculated one from the Alexandria database"}, "ground_state": {"method": "r²SCAN", "program": "dft", "energy_above_hull_meV_per_atom": 20}, "notes_on_the_results": {"notes": ["By their coarse meshes of k-points, the list's energies can be several meV off.", "The polarisation is averaged over about 0.1 eV, and is negative since it favours the minority spin.", "This is the lowest state found from nine collinear starts. The list's distances and energies, per Fe, are from rougher runs with fewer k-points, on the structure relaxed from parallel spins. With the two compared states relaxed and with the full k-points, the best other state of short period (spins opposed in all of the pairs at 4.01 Å and none at 7.96 Å) lies 37 meV per Fe higher. An order that turns over less often, as with two layers up and two down, or unevenly, as with one spin in four, lies closer to parallel spins, at +26 meV per Fe with the full k-points, but isn't counted as the best other state. The list leaves out further states, from +50 up."]}}